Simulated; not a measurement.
{"formula": "Cd4BeTe5", "space_group": "I-4", "property": "spin–orbit splittings at the band edges", "method": {"name": "r²SCAN with spin–orbit coupling", "program": "dft", "known_error": "In our tests on 11 semiconductors with no atom heavier than tellurium, r²SCAN's split-off energies were typically 5% under the measured ones (in Carrier and Wei, arXiv:cond-mat/0403409), while its gaps are usually too narrow, and its spin splittings have had only one test against measurement (Sakano et al., arXiv:1205.3005)."}, "notes": ["The bands, and so the gap, were made self-consistent with spin–orbit coupling, with no atom moved.", "The remaining notes are on the crystal's structure and ground state.", "The gap in r²SCAN+rVV10 is typically 20 to 30% too narrow, by our tests.", "With spin–orbit coupling a gap in r²SCAN+rVV10 is usually too narrow, so it needn't be nearer the real one than the gap without."], "values": {"r²SCAN_gap_without_the_coupling_eV": 1.63, "r²SCAN_gap_with_the_coupling_eV": 1.37, "valence_top_at": "Γ", "conduction_bottom_at": "Γ", "valence_split_off_energy_eV": 0.85, "valence_spin_splitting_meV": 0, "valence_spin_splitting_coefficient_α_eV_Å": "under 0.05", "conduction_spin_splitting_meV": 0, "conduction_spin_splitting_coefficient_α_eV_Å": "under 0.05"}, "structure": {"cell": {"a": 9.977, "c": 6.362}, "sites": [["Cd", "8g", 0.1027, 0.2914, 0.4993], ["Be", "2a", 0, 0, 0], ["Te", "2c", 0, 0.5, 0.25], ["Te", "8g", 0.0872, 0.817, 0.7801]], "relaxed_in": "r²SCAN+rVV10", "starting_structure": "a calculated one, made by putting other elements into a structure from the Materials Project or the Crystallography Open Database and relaxing it with the learned potential PET-OMat"}, "ground_state": {"method": "r²SCAN+rVV10", "program": "dft", "energy_above_hull_meV_per_atom": 11, "magnetic_order": "none"}, "notes_on_the_results": {"notes": ["Without the coupling, the valence edge at Γ has three levels within 23 meV. With it, the second pair of levels there lies 15 meV lower than the first, and the third 855 meV lower. That fits one threefold level which the crystal field has split, with a split-off energy of 847 meV, though the levels' orbitals weren't examined.", "Without the coupling, the conduction edge isn't a threefold level that lies clear of the other bands, so it gets no split-off energy.", "Spins at the valence edge: the band's two branches lie within 1 meV of each other. Near Γ they have no splitting that is linear in k, or one with a coefficient under 0.05 eV Å.", "Spins at the conduction edge: the band's two branches lie within 1 meV of each other. Near Γ they have no splitting that is linear in k, or one with a coefficient under 0.05 eV Å."]}, "run_times": {"this_property": ["r²SCAN single point, 2 runs (10 atoms): 14 s (32 k-points) and 29 s (160 k-points) on 4 vCPUs (Intel Xeon).", "r²SCAN single point with band energies, 2 runs (10 atoms, 32 k-points): 9 s (bands at 3 k-points) and 16 s (bands at 45 k-points) on 4 vCPUs (Intel Xeon 6975P-C).", "r²SCAN+SOC single point with band energies (10 atoms, 32 k-points, with a search for the band edges over many further k-points): 42 s on 16 vCPUs (AMD EPYC).", "Together these used 16 vCPU-minutes."]}}